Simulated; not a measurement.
{"formula": "Rb2NdYSe4", "space_group": "P2/m", "property": "band gap", "method": {"name": "HSE06, without phonons or spin–orbit coupling", "program": "our DFT code", "known_error": "In our tests on six semiconductors with 4f electrons in the core, HSE06's gap was narrower than the measured one, mostly an edge of absorption, by 0.35 eV on average and by up to 0.6."}, "notes": ["Real 4f levels can lie within the gap, and absorb light below it.", "Coordinates of k are in the reciprocal axes of the conventional cell.", "The remaining notes are on the crystal's structure and ground state.", "Nd is calculated as trivalent, with its 4f electrons held in the core, so their moment and levels are left out. Its PAW file is pslibrary's, regenerated with an added f projector that was set by agreement with VASP."], "values": {"band_gap_eV": 2.68, "gap_type": "direct", "valence_top_at": "Γ", "conduction_bottom_at": "Γ", "least_direct_gap_eV": 2.68}, "structure": {"cell": {"a": 7.395, "b": 4.269, "c": 8.281, "beta": 107.3}, "sites": [["Rb", "1a", 0, 0, 0], ["Rb", "1e", 0.5, 0.5, 0], ["Nd", "1f", 0, 0.5, 0.5], ["Y", "1g", 0.5, 0, 0.5], ["Se", "2m", 0.2411, 0, 0.7022], ["Se", "2n", 0.2737, 0.5, 0.3009]], "relaxed_in": "r²SCAN+rVV10", "starting_structure": "a calculated one from the Alexandria database"}, "ground_state": {"method": "r²SCAN+rVV10", "program": "our DFT code", "energy_above_hull_meV_per_atom": 4, "band_gap_eV": 2.2, "magnetic_order_without_4f_moments": "none"}, "notes_on_the_results": {"notes": ["The conduction bands are as low at the zone-boundary point k = (0.5, 0.5, −0.5), to within 0.01 eV."]}, "run_times": {"this_property": ["Our DFT code, HSE06 single point with band energies (8 atoms, 48 k-points, bands at 5 k-points): 3.1 min on 16 vCPUs (Intel Xeon)."]}}